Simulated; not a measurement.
{"formula": "Ba3IrZn", "space_group": "P2_1/m", "property": "Bader charges", "method": {"name": "r²SCAN+rVV10, with Bader's analysis of the density", "program": "our DFT code", "known_error": "In our tests on over 100 crystals, our DFT code's and VASP's mean charges of an element differed by 0.01 e in the median, and by about 0.3 e at most, in perchlorates, where our DFT code's match a calculation with all the electrons."}, "notes": ["Sites are numbered by element in the order of the structure's list, and are given only where an element's atoms differ by 0.05 e or more.", "A Bader charge is not an oxidation state: in a salt it's usually smaller, and in an alloy it also counts how the atoms share the space.", "Our own script averages the atoms' charges, and gives any maximum of the density on a bond between two like atoms of a non-metal or metalloid to those atoms.", "Electrons between the atoms, as in an electride, count as an atom's unless the density has a maximum there.", "The values leave out spin–orbit coupling."], "caution": "The crystal's structure or ground state is in some doubt; see the notes after the results.", "values": {"mean_charges_e": {"Ba": 0.91, "Ir": -1.85, "Zn": -0.86}, "charges_of_unlike_sites_e": {"Ba1": 0.89, "Ba2": 0.81, "Ba3": 1.01}, "mean_basin_volumes_Å3": {"Ba": 38.0, "Ir": 38.3, "Zn": 37.8}}, "structure": {"cell": {"a": 7.501, "b": 4.286, "c": 11.833, "beta": 91.89}, "sites": [["Ba", "2e", 0.1726, 0.25, 0.231], ["Ba", "2e", 0.7171, 0.25, 0.1176], ["Ba", "2e", 0.7713, 0.25, 0.4662], ["Ir", "2e", 0.1296, 0.25, 0.7018], ["Zn", "2e", 0.4629, 0.25, 0.7027]], "relaxed_in": "r²SCAN+rVV10", "starting_structure": "a calculated one from the Alexandria database"}, "ground_state": {"method": "r²SCAN+rVV10", "program": "our DFT code", "energy_above_hull_meV_per_atom": 64, "magnetic_order": "none", "kind_of_order_is_decided_in_this_method": false}, "notes_on_the_results": {"notes": ["The remaining notes are on the crystal's structure and ground state.", "The crystal's relaxation moved far from the starting structure."]}, "run_times": {"this_property": ["Our DFT code, r²SCAN+rVV10 single point with Bader charges (10 atoms, 240 k-points): 22 s on 16 vCPUs (AMD EPYC)."]}}